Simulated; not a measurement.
{"formula": "Pt2ZrAl", "space_group": "Pnma", "property": "optical response and colour of a metal", "method": {"name": "r²SCAN", "program": "dft", "known_error": "In our tests on 21 metals, its reflectance near 633 nm missed the measured one by 4 percentage points in the median, but by 19 to 28 in copper, TiN and AuAl₂, and in an earlier test by 38 in VN."}, "notes": ["The spectrum is that of independent particles, without local fields or spin–orbit coupling. The free electrons' damping isn't calculated, but taken as 0.1 eV. The transitions between bands are smeared by 0.1 eV, and their lifetimes, which would smooth peaks and dips, are left out.", "A reflectance is a flat surface's at normal incidence, and the colour is that of its mirror reflection in daylight. They and ε are means over polarisations. The film is free-standing and has that mean ε, and the sunlight is AM1.5G. The sphere is far smaller than the wavelength, and a value for a range is a mean over photon energy.", "The lowest plasmon is taken as the first energy at which ε₁ rises through zero with an ε₂ under 2, or under 5 if that zero is sharp. The strongest peak of energy loss can lie far higher. Over 8 eV ε₁ often grazes zero, so the plasmon can be many eV wide, and another zero could have counted. Its energy hasn't been tested against measurement."], "structure": {"cell": {"a": 7.075, "b": 6.995, "c": 5.429}, "sites": [["Pt", "8d", 0.194, 0.0487, 0.0806], ["Zr", "4c", 0.0393, 0.25, 0.6497], ["Al", "4c", 0.3958, 0.25, 0.3527]], "relaxed_in": "r²SCAN", "starting_structure": "a calculated one from the Alexandria database"}, "values": {"unscreened_plasma_energy_of_free_electrons_eV": 2.14, "least_unscreened_plasma_energy_over_polarisations_eV": 1.98, "polarisation_of_plasmon_and_onset": "along b", "lowest_plasmon_eV": 15.32, "interband_onset_eV": null, "reflectance_percent": {"450 nm": 50, "550 nm": 51, "633 nm": 53, "650 nm": 53}, "permittivity_at_633_nm": {"ε1": 5.0, "ε2": 23}, "interband_ε2": {"0.5 eV": 64, "0.75 eV": 30, "1 eV": 23, "1.25 eV": 23, "1.5 eV": 26, "2 eV": 23, "3 eV": 17, "5 eV": 8.5}, "colour_CIELAB": {"L*": 77, "a*": 2, "b*": 2, "C*": 2}, "sunlight_absorbed_by_an_opaque_piece_percent": 47, "daylight_through_a_10_nm_film_percent": 22, "width_of_hyperbolic_range_eV": 0.0, "absorption_of_a_small_sphere_in_water_um2_per_um3": {"400 to 700 nm": 12, "700 to 1350 nm": 4.4}, "mean_interband_ε2_from_800_to_2500_nm": 30}, "ground_state": {"method": "r²SCAN", "program": "dft", "energy_above_hull_meV_per_atom": 102, "magnetic_order": "none"}, "notes_on_the_results": {"notes": ["The free electrons' plasma energy is 2.14 eV (2.0 along a, 2.3 along b and 2.1 along c). The plasmon is given for light polarised along b, where the crystal conducts best. That polarisation's ε₁ first rises through zero at 0.90 eV, but with an ε₂ of 21 that is too damped to count as a plasmon. The lowest zero that is sharp, or has little loss, is the plasmon at 15.32 eV.", "For light polarised along b, the ε₂ of the transitions between bands is already over 1 at 0.3 eV, the lowest energy that is looked at, so no onset is given. A clear window, in which it stays under 1 just above the plasmon, is looked for only where the plasmon lies under 5 eV.", "At 633 nm, depending on the polarisation, it reflects 53% along a, 50% along b and 57% along c, a contrast of 7 points.", "The absorption of a small sphere of it in water has no strong, clear peak between 0.5 and 5 eV, but rises to 52 μm² per μm³ by 5 eV. The sphere's plasmon needs ε₁ near −3.5 and a small ε₂.", "From 4.53 eV to 6.06 eV, ε₁ is negative for one polarisation and positive for another, and that is the widest of several such stretches. But to count as hyperbolic it has to be larger in size than ε₂ in both, and no such range is 0.05 eV wide. Within that stretch it comes nearest at 5.93 eV, where ε is −1.5 + 8.3i along a, 2.2 + 12i along b and −0.28 + 7.3i along c.", "The remaining notes are on the crystal's structure and ground state.", "The crystal lies 102 meV per atom above another structure of this formula, one from our own calculations in space group P6_3/mmc."]}, "run_times": {"this_property": ["r²SCAN single point with independent-particle optics (16 atoms, 240 k-points, 120-point k-mesh for the optics, 243 bands, k·p interpolation between the k-points): 90 s on 16 vCPUs (Intel Xeon)."]}}